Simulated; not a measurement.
{"formula": "BiF5", "space_group": "I4/m", "property": "point defect", "of": {"defect": "Yb on Bi's site"}, "method": {"name": "r²SCAN+rVV10 supercell at one k-point, searched from several starting structures in PBEsol, corrected for its size, and set against HSE06's band edges", "program": "VASP 6.6.1, with our DFT code for the band edges and the permittivity, and pydefect 0.10.1 for the correction", "known_error": "Levels of a 4f shell weren't checked against measurement, but in r²SCAN Eu's lay 1.1 and 2.9 eV nearer the valence band, in two crystals, than an empirical model of spectra puts them; formation energies were 0.5 eV off for Schottky and Frenkel pairs, nearly all in halides, and a like calculation of neutral oxygen vacancies was 0.8 eV off."}, "notes": ["Charges from +3 to −3 were calculated, in a supercell of 60 atoms whose images lie 9.9 Å apart. There, at one mean-value k-point, away from Γ, VASP relaxed 25 defect structures with PBEsol, and then, with r²SCAN+rVV10, the best at each charge that the defect held. A relaxation stops, often at its first step in the second functional, once it is predicted to gain under 4 meV more in the first or 8 meV in the second, and that gain is counted. One that runs out of steps may have up to 50 meV left. The size correction (after Kumagai and Oba) uses a static permittivity of 4.3 to 12.9 by axis.", "The band edges are HSE06's, by our DFT code, 4.1 eV apart. Aligned by the mean electrostatic potential, HSE06's valence-band top lies 1.08 eV below r²SCAN+rVV10's, and its conduction-band bottom 0.39 eV above r²SCAN+rVV10's, whose gap is 2.65 eV with the supercell's settings. These values leave out spin–orbit coupling, which widens the ground state's gap by 0.04 eV. Unless it is said below, a deep level stays put while those edges move, so its depth changes by that edge's shift.", "Each charge's spin was chosen at a k-point that splits degenerate levels, and in PBEsol unless another came close there, so a higher one may be the true one. Only the nearest neighbours are listed, so longer bonds may be left out.", "The remaining notes are on the crystal's structure and ground state.", "The gap of a halide in r²SCAN+rVV10 is typically 25 to 35% too narrow, by our tests."], "caution": "Some of these results are doubtful; see the notes after them.", "structure": {"cell": {"a": 6.29, "c": 4.26}, "sites": [["Bi", "2a", 0, 0, 0], ["F", "2b", 0, 0, 0.5], ["F", "8h", 0.1019, 0.2955, 0]], "relaxed_in": "r²SCAN+rVV10", "starting_structure": "a measured one from the Crystallography Open Database"}, "values": {"stable_charges": null, "transition_levels": null, "formation_energy_with_fermi_level_at_valence_band_top_eV": null, "formation_energy_with_fermi_level_in_mid_gap_eV": null}, "ground_state": {"method": "r²SCAN+rVV10", "program": "our DFT code", "energy_above_hull_meV_per_atom": 0, "magnetic_order": "none"}, "notes_on_the_results": {"notes": ["The defect's levels aren't settled, since at a charge of +2, +1, −1, −2 and −3 a run didn't finish or didn't settle.", "The study goes on without counting those runs of the defect, so none of the numbers below is settled. That leaves no calculated state at a charge of +2, +1, −2 and −3, though one there may be stable. It may lie far lower, so any formation energy below may be far too high, and any charge beyond those that were calculated is a guess. As the Fermi level rises through the gap, the defect's charge goes from 0 to −1. (0/−1) lies 2.15 eV above the valence-band top and 1.96 eV below the conduction-band bottom.", "At a charge of −1, with two unpaired electrons and 60% of the atoms' spin on one Yb, it has 6 F at 2.02 to 2.19 Å, where Bi had 6 F at 1.97 to 2.13 Å. At a charge of 0, with three unpaired electrons and 40% of the atoms' spin on one Yb, it has 6 F at 2.03 to 2.15 Å, where Bi had 6 F at 1.97 to 2.13 Å.", "Formation energy, not settled: 3.12 eV with the Fermi level in mid-gap (3.12 eV at the valence-band top and 1.16 eV at the conduction-band bottom), with chemical potentials, counted from the elements at 0 K, of −14.97 eV for Yb and −8.89 eV for Bi, in equilibrium with solid BiF₃ from the Materials Project and solid YbF₃ from the Materials Project. By these energies the crystal can't form from F₂ at 1000 K and 1 bar (−1.09 eV for F), so the growth that needs the least of that gas is taken, whether or not it is the best.", "At a charge of −1 the defect can capture a hole from the valence-band top, which frees 2.15 eV. Its luminescence isn't settled, since its levels aren't, so these numbers are only for information. The atoms then move, by 1.9 amu^½ Å in mass-weighted distance, and give 0.67 eV to phonons, so the emission peaks at 1.48 eV. Of that relaxation, 0.41 eV is the correction for the cell's size, mostly for the ions' polarisation beyond it. The motion and its forces are only those within the cell. By the forces that set off that motion, the phonons' mean energy is 30 meV, and so the Huang–Rhys factor is 23. That makes the band 0.33 eV wide at half its height in the cold, and 0.46 eV at 300 K. The two states' parabolas cross 0.81 eV up, which is the classical barrier to capture without light. Any error in HSE06's gap passes into these energies.", "At a charge of +3, +2, +1, −1, −2 and −3 at least one starting structure didn't settle, or rearranged the whole cell, and is left out. Where Yb has a partly filled d or f shell, its levels are less sure, since r²SCAN misplaces such a shell. Spin–orbit coupling is left out, though it is strong in the f shell of Yb.", "The remaining notes are on the crystal's structure and ground state.", "Its volume ends 8% smaller than in the measured structure from which it began. The calculation leaves out thermal and zero-point expansion.", "Learned potentials relaxed some other structures of this formula and put them higher, and DFT didn't calculate them, so one may still be lower."]}, "run_times": {"this_property": ["Our DFT code, r²SCAN single point, 2 runs (6 atoms): 6 s (108 k-points) and 7 s (500 k-points) on 4 vCPUs (AMD EPYC).", "Our DFT code, r²SCAN single point with band energies, 3 runs (6 atoms): from 6 s (108 k-points, bands at 16 k-points) to 7 s (7×7×7 k-mesh, bands at 4 k-points) on 4 vCPUs (AMD EPYC), summing to 20 s.", "Our DFT code, HSE06 single point with band energies (6 atoms, 6×6×6 k-mesh, bands at 1 k-point): 26 s on 16 vCPUs (AMD EPYC).", "Our DFT code, r²SCAN DFPT Γ-point phonons, permittivity and Born charges with their ground state (6 atoms, 108 k-points, further k-points of its own for the field's response): 26 s on 4 vCPUs (AMD EPYC).", "pydefect, finite-size charge corrections, 14 runs: 2 to 3 s each on 4 vCPUs (AMD EPYC), summing to 33 s.", "Its runs, timed or not, include those on the perfect crystal, and any on an element, but not those behind its hull of competing phases."]}}